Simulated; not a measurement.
{"step": "Zr(CH3C(CH2)CH3)CpCl2* → ZrCpCl2* + CH3C(CH2)CH3*", "abbreviations": {"Cp": "cyclopentadienyl, C5H5"}, "face": "D0₂₃-ZrAl₃(110)", "about": "Part of a network of reactions for the thermal atomic layer deposition of ZrAl3 on itself. The slab was cut from the crystal at rev-vdW-DF2's lattice (a = 4.007, c = 17.296 Å), and is 8.6 Å thick, with its lowest 57% of atoms held and Al outermost. In rev-vdW-DF2 it had the lowest surface energy of 26 endings of 5 low-index faces that aren't polar, each in its smallest cell, at chemical potentials midway between those of the film's equilibria with its two neighbouring solids. In rev-vdW-DF2's tests of this slab with Cl, CO and an adatom, a finer k-mesh than the energies' moved an energy of adsorption by up to 0.03 eV (1.9%), a wider cell (where the site was the same) by 0.01 eV (0.7%), and more held layers by 0.05 eV (3.6%), where the percentages are of those energies' mean size. The film is taken to be this form of the crystal, though it may grow in another, or be amorphous.", "method": "Plane-wave PAW DFT in our DFT code. rev-vdW-DF2 made the structures and vibrations, from starts that learned potentials proposed, and r²SCAN+rVV10, optB88-vdW and RPBE are single points on those structures. optB88-vdW is close kin to rev-vdW-DF2, so their agreement shows little, and RPBE has no dispersion, so it binds large fragments too weakly. A star marks what is adsorbed. Each fragment is alone in its cell on a clean face, where a film that grows is crowded and rough. Energies are electronic, with no zero-point energy unless they say so. The slab is Al110Zr30, with its lowest 80 atoms held, in a cell of 2.45 nm² by 27.5 Å, with a dipole correction. Its k-mesh is 2×2 shifted for structures and 2×2 shifted for energies, which are extrapolated from a Gaussian smearing of 0.2 eV. Each energy had a search for lower electronic states. rev-vdW-DF2's also tested for a magnet, and the other methods have spin only where it found one. Wavenumbers are with the slab held still, so by the reduced mass the stretch of a bond to one of its atoms is too low, by up to about half where that atom is much the lighter. Reactants and products are each at their lowest found, and apart, from runs that aren't among those timed here. Atoms count as bonded within 1.22 times the sum of their covalent radii plus 0.1 Å, and hollows of different stacking aren't told apart.", "search": "The learned potential PET-MAD began 32 scans, and refined the lowest, which it also tried at 24 other places. Another learned potential climbed from 32 copies of the lowest tops. DFT tried 3 of the lowest paths, and a lower one may exist. Moves between sites and conformers are taken to be faster than the step. One calculator jumped between all these structures, which is the likely cause of any warning on its trajectory's energy.", "known_errors": ["Against 15 barriers of small molecules on Ru, Rh, Ir and NiAl, derived from measurements (three are those of functionals that match molecular beams, one of them RPBE), the mean absolute error was 0.41 eV (46% of the mean size) in rev-vdW-DF2, 0.50 (55%) in r²SCAN+rVV10, 0.35 (39%) in optB88-vdW and 0.16 (18%) in RPBE. On average rev-vdW-DF2 put the 7 from the gas 0.56 eV (77%) too low, the 5 splittings on the surface 0.29 eV (31%) too low and the 3 recombinations 0.28 eV (22%) too high. In rev-vdW-DF2, 29 differences between them of over 0.2 eV (0.87 on average) were 58% off, and 86% had the right sign. So rev-vdW-DF2 missed our pass mark (0.2 eV and 25%, with differences under 50% off and 85% right in sign). RPBE met it. Trends between faces are barely tested. No measured case had a halogen, a precursor or a large ligand, or was on Mo or a silicide.", "In all 26 whole reactions that were checked against tabulated enthalpies (of metal halides, carbonyls and RuO₄), all four methods put the way from the gaseous precursor to the film too far uphill, by a mean 1.6 to 1.9 eV a molecule (47% to 57% of the mean size). Their spread doesn't show this error, and how it's shared among the steps is unknown.", "A random 162 steps were searched again on PET-MAD alone, about three times as hard and from another seed. In rev-vdW-DF2 its top was over 0.1 eV lower (about 14% of a typical barrier) in 24, and that much higher in 11. Only 10 of the lower ones were converged saddles that lead to the products, and those were at most 0.5 eV lower.", "As a test of the program alone, VASP made r²SCAN+rVV10 single points on the same structures for 1099 steps of smaller fragments without spin. Its barriers differed from our DFT code's by a mean 0.004 eV (0.6% of their mean size), and by at most 0.03."], "outcome": "The top is a saddle that was converged on DFT's forces, with a negative curvature along its mode. DFT relaxations from its two sides gave the structures before and after it. Those could stop at 0.05 eV/Å, so either may be a shelf and no true minimum. The Zr–C distance is already 2.90 Å in the minimum before this saddle, as such a bond is stretched in the reactant too.", "top_above_the_reactants_eV": {"rev-vdW-DF2": 0.28, "r²SCAN+rVV10": 0.37, "optB88-vdW": 0.25, "RPBE": 0.14, "range": "0.23 eV, 88% of their mean size (0.12 eV without RPBE)"}, "reaction_energy_eV": {"rev-vdW-DF2": -0.88, "r²SCAN+rVV10": -0.82, "optB88-vdW": -0.92, "RPBE": -1.35, "range": "0.53 eV, 53% of their mean size (0.10 eV without RPBE)", "signs": "agree"}, "rates": {"about": "By transition-state theory, at kT/h over the highest in free energy of the top and the two sides, with no tunnelling, diffusion or count of equivalent paths. Where two fragments meet, a constant is per site, and is to be multiplied by both coverages. The adsorbate's atoms vibrate harmonically on a rigid slab, with imaginary modes and those under 50 cm⁻¹ raised to that, which understates the entropy of what is loosely bound.", "°C": [200, 300, 400], "forward": {"rev-vdW-DF2_zero_point_change_to_the_top_eV": -0.01, "rev-vdW-DF2_prefactor_over_the_top_at_300_°C_per_s": "7.5e+12", "log10_rate_constant_per_s": {"rev-vdW-DF2": [10.0, 10.5, 10.9], "r²SCAN+rVV10": [9.0, 9.7, 10.2], "optB88-vdW": [10.3, 10.8, 11.1], "RPBE": [11.5, 11.7, 11.9], "range": [2.5, 2.0, 1.7], "range_without_RPBE": [1.3, 1.1, 0.9]}}, "backward": {"rev-vdW-DF2_zero_point_change_to_the_top_eV": -0.03, "rev-vdW-DF2_prefactor_over_the_top_at_300_°C_per_s": "1.3e+12", "log10_rate_constant_per_s": {"rev-vdW-DF2": [0.1, 2.2, 3.7], "r²SCAN+rVV10": [-0.2, 1.9, 3.5], "optB88-vdW": [0.1, 2.2, 3.7], "RPBE": [-3.4, -0.7, 1.2], "range": [3.5, 2.9, 2.5], "range_without_RPBE": [0.3, 0.3, 0.2]}}}, "in_rev-vdW-DF2": {"apart": {"Zr(CH3C(CH2)CH3)CpCl2*": "Zr to 5 Al; C to 1 Al (×2); H to 1 Zr; Cl to 1 Al (×2)", "ZrCpCl2*": "Zr to 5 Al; Cl to 1 Al (×2)", "CH3C(CH2)CH3*": "C to 1 Al (×2)"}, "along_the_path": {"before": {"eV_against_the_top_on_the_structures_mesh": -0.27, "parting_Zr1–C2_Å": 2.9, "bonded": "Zr to 5 Al; C to 1 Al and 1 Zr; H to 1 Zr; C to 1 Al; Cl to 1 Al (×2)"}, "top": {"eV_against_the_top_on_the_structures_mesh": 0.0, "parting_Zr1–C2_Å": 3.82, "bonded": "Zr to 3 Al and 1 Zr; C to 1 Al (×2); H to 1 Zr; Cl to 2 Al; Cl to 1 Al"}, "after": {"eV_against_the_top_on_the_structures_mesh": -0.55, "parting_Zr1–C2_Å": 5.32, "bonded": "Zr to 4 Al and 1 Zr; C to 1 Al (×2); H to 1 Zr; Cl to 1 Al (×2)"}}, "at_the_top": {"bonds_to_the_slab_Å": {"Zr1–Al(s)": [2.94, 2.95, 3.2], "Zr1–Zr(s)": [3.69], "C2–Al(s)": [2.03], "H3–Zr(s)": [2.27], "C5–Al(s)": [2.01], "Cl24–Al(s)": [2.79, 2.84], "Cl25–Al(s)": [2.37]}, "own_bonds_Å": {"C2–C5": 1.53, "C5–C6": 1.53, "C5–C10": 1.53, "Zr1–C14": 2.54, "Zr1–C16": 2.56, "C14–C16": 1.42, "Zr1–C18": 2.54, "C16–C18": 1.43, "Zr1–C20": 2.48, "C18–C20": 1.42, "Zr1–C22": 2.5, "C14–C22": 1.42, "C20–C22": 1.42, "Zr1–Cl24": 2.55, "Zr1–Cl25": 2.65}, "bader_charge_e": -1.86, "bader_charges_e": {"Zr1": 1.59, "C2": -0.73, "C5": -0.53, "C6": 0.01, "C10": 0.01, "C14": -0.14, "C16": -0.15, "C18": -0.19, "C20": -0.15, "C22": -0.13, "Cl24": -0.73, "Cl25": -0.79}, "work_function_eV": {"clean": 4.21, "with_it": 4.07}, "d_band_centre_of_the_bonded_atoms_when_clean_eV": 1.24, "largest_move_of_a_slab_atom_Å": 0.4, "wavenumbers_cm-1": "36i 44 58 66 83 86 94 100 111 134 161 163 180 213 220 230 233 257 273 282 298 300 326 390 465 524 585 590 605 789 800 802 804 824 827 881 894 923 935 971 988 997 1004 1046 1049 1054 1114 1130 1158 1177 1243 1337 1346 1353 1356 1359 1414 1417 1419 1425 1434 1440 2507 2815 2853 2867 2926 2933 2964 2969 3106 3132 3136 3145 3155", "structure_Å": "Zr1 0.00 0.00 1.72; C2 3.68 -0.85 1.14; H3 3.43 -1.91 0.81; H4 2.92 -0.75 1.95; C5 5.11 -0.87 1.68; C6 5.45 0.41 2.44; H7 4.83 0.48 3.37; H8 5.27 1.32 1.85; H9 6.50 0.42 2.76; C10 5.35 -2.08 2.58; H11 5.12 -3.04 2.06; H12 4.69 -2.03 3.48; H13 6.39 -2.14 2.93; C14 1.31 0.45 3.85; H15 1.93 -0.35 4.25; C16 1.73 1.45 2.94; H17 2.73 1.60 2.56; C18 0.60 2.28 2.66; H19 0.63 3.22 2.10; C20 -0.51 1.77 3.39; H21 -1.52 2.17 3.37; C22 -0.07 0.64 4.14; H23 -0.68 0.03 4.78; Cl24 -2.36 -0.71 2.38; Cl25 0.83 -2.44 2.34; Zr(s) -1.55 0.79 -1.53; Al(s) 0.88 -0.70 -1.27; Al(s) -1.49 -1.72 -0.13; Al(s) 0.81 1.97 -0.32; Al(s) 3.18 0.58 -0.21; Zr(s) 3.31 -2.18 -1.44; Al(s) 6.03 -1.03 -0.10; Al(s) -3.81 -0.28 0.04; Al(s) 1.01 -3.19 0.09"}}, "notes": ["Whatever has over nine atoms other than H is in a wider cell than the rest. Each energy is taken against its own cell's clean slab."], "run_times": ["a search for a fragment's poses with the learned potential PET-MAD (165 atoms): 2,417 s on 16 vCPUs (Intel Xeon).", "a search for a step's saddles with the learned potential PET-MAD (165 atoms): 3,975 s on 16 vCPUs (AMD EPYC).", "rev-vdW-DF2 search for a saddle and its ends in our DFT code, with the learned potential PET-MAD choosing the steps, 5 runs (165 atoms): 567 to 3,040 s each on 16 vCPUs (AMD EPYC, Intel Xeon).", "rev-vdW-DF2 relaxation of a slab in our DFT code (140 atoms): 65 s on 16 vCPUs (AMD EPYC).", "rev-vdW-DF2 single point on a slab in our DFT code, with a search for lower electronic states, 3 runs (140 to 165 atoms): 54 to 490 s each on 16 vCPUs (AMD EPYC, Intel Xeon).", "r²SCAN+rVV10 single point on a slab in our DFT code, with a search for lower electronic states, 2 runs (140 to 165 atoms): 306 to 318 s each on 16 vCPUs (Intel Xeon).", "optB88-vdW single point on a slab in our DFT code, with a search for lower electronic states, 2 runs (140 to 165 atoms): 69 to 87 s each on 16 vCPUs (AMD EPYC, Intel Xeon).", "RPBE single point on a slab in our DFT code, with a search for lower electronic states, 2 runs (140 to 165 atoms): 33 to 77 s each on 16 vCPUs (AMD EPYC, Intel Xeon).", "searches for saddles and their ends with a learned potential, and not DFT (165 atoms): 12 s on one shared H100.", "rev-vdW-DF2 force constants of an adsorbate by finite differences in our DFT code, 5 runs (165 atoms): 866 to 3,157 s each on 16 vCPUs (AMD EPYC, Intel Xeon)."]}